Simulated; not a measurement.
{"formula": "La2CoMnO6", "space_group": "R-3", "property": "band gap", "method": {"name": "HSE06, without phonons or spin–orbit coupling", "program": "dft", "known_error": "In our tests on 44 magnetic insulators of 3d metals, HSE06 missed the measured gap, mostly an edge of absorption, by 0.7 eV on average, and was usually too wide."}, "notes": ["The least direct gap is taken within one spin.", "Coordinates of k are in the reciprocal axes of the conventional cell.", "The remaining notes are on the crystal's structure and ground state.", "r²SCAN+U can choose the wrong magnetic order, or give one to a crystal that really has none."], "caution": "Some of these results are doubtful; see the notes after them.", "structure": {"cell": {"a": 5.541, "c": 13.311}, "sites": [["La", "6c", 0, 0, 0.2511], ["Co", "3a", 0, 0, 0], ["Mn", "3b", 0, 0, 0.5], ["O", "18f", 0.0142, 0.444, 0.2481]], "relaxed_in": "r²SCAN+U (U = 2.3 eV on Co and 1.7 eV on Mn)", "starting_structure": "a calculated one from the Open Quantum Materials Database"}, "values": {"band_gap_eV": 2.44, "gap_type": "indirect", "valence_top_at": "zone-boundary point k = (0.5, 0, 0.5)", "conduction_bottom_at": "zone-boundary point k = (0, 0.5, 1)", "least_direct_gap_eV": 3.01, "least_direct_gap_at": "zone-boundary point k = (0.5, 0, 0.5)", "sizes_of_the_largest_moments_within_atomic_spheres_μB": {"Mn": 2.75, "Co": 2.55}}, "ground_state": {"method": "r²SCAN+U", "program": "dft", "energy_above_hull_meV_per_atom": 0, "band_gap_eV": 1.6, "magnetic_order": "ferromagnetic"}, "notes_on_the_results": {"notes": ["Both edges belong to the majority spin.", "HSE06's state is the lower of two that were found with the d or f orbitals filled differently, by 104 meV per atom."]}, "run_times": {"this_property": ["HSE06 single point with band energies, 2 runs (10 atoms, 4×4×4 k-mesh, bands at 2 k-points, spin-polarised): 39 to 48 s each on 16 vCPUs (AMD EPYC).", "PBEsol+U single point, 2 runs (10 atoms, 3×3×3 k-mesh, spin-polarised): 3 to 7 s each on 4 vCPUs.", "PBEsol+U search for the lowest filling of the orbitals (10 atoms, 3×3×3 k-mesh, spin-polarised, light settings): 13 s on 4 vCPUs (AMD EPYC).", "Together these used 25 vCPU-minutes."]}}